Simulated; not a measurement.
{"formula": "Mg2SeS", "space_group": "R-3m", "property": "effective masses", "method": {"name": "r²SCAN without spin–orbit coupling or phonons, as the bare bands' conductivity masses, averaged over each edge's carriers at 300 K", "program": "The DFT code and BoltzTraP2 26.3.1", "known_error": "In our tests against HSE06 with spin–orbit coupling, r²SCAN's mean masses were 8% off for the electrons of 12 semiconductors and 13% off for the holes of nine, which were mostly too light."}, "notes": ["A carrier's mass is the harmonic mean over directions.", "The distance to the next band is the least at one k-point, among the states within 0.1 eV of the edge.", "Spin–orbit coupling splits a degenerate valence top, and can make the holes' density-of-states mass lighter.", "Coordinates of k are in the reciprocal axes of the conventional cell.", "The remaining notes are on the crystal's structure and ground state.", "The gap in r²SCAN is typically 20 to 30% too narrow, by our tests."], "structure": {"cell": {"a": 3.775, "c": 18.5}, "sites": [["Mg", "6c", 0, 0, 0.2468], ["Se", "3a", 0, 0, 0], ["S", "3b", 0, 0, 0.5]], "relaxed_in": "r²SCAN", "starting_structure": "a calculated one from the Alexandria database"}, "values": {"electron_mass_mₑ": 0.34, "electron_masses_by_direction_mₑ": {"in the ab plane": 0.33, "along c": 0.34}, "electron_density_of_states_mass_mₑ": 0.71, "effective_density_of_conduction_states_at_300_K_per_cm3": 1.5e+19, "conduction_bottom_at": "zone-boundary point k = (0, 0.5, 1)", "distance_to_the_next_conduction_band_eV": 1.62, "hole_mass_mₑ": 0.83, "hole_masses_by_direction_mₑ": {"in the ab plane": 0.59, "along c": 4.9}, "hole_density_of_states_mass_mₑ": 2.2, "effective_density_of_valence_states_at_300_K_per_cm3": 8.2e+19, "valence_top_at": "Γ", "distance_to_the_next_valence_band_eV": 0.0}, "ground_state": {"method": "r²SCAN", "program": "dft", "energy_above_hull_meV_per_atom": 19, "magnetic_order": "none"}, "notes_on_the_results": {"notes": ["Two bands meet at the valence top."]}, "run_times": {"this_property": ["r²SCAN single point with band energies, 5 runs (4 atoms, 108 k-points): from 2 s (bands at 98 k-points) to 8 s (bands at 257 k-points) on 4 vCPUs, summing to 21 s.", "BoltzTraP2, band interpolation and Boltzmann transport (4 atoms, 4 bands, 565 irreducible k-points): 8 s on 4 vCPUs (Intel Xeon).", "Together these used 1.9 vCPU-minutes."]}}